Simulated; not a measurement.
{"formula": "AgAlSeS", "space_group": "Cc", "property": "point defect", "of": {"defect": "Si on Al's site"}, "method": {"name": "DD-RSH-CAM supercell at one k-point, with the atoms held where r²SCAN left them after a search in PBEsol, and corrected for its size", "program": "VASP 6.6.1, with our DFT code for the band gap and the permittivities, and pydefect 0.10.1 for the correction", "known_error": "Seventeen donors' levels were 0.19 eV from measured ones on average, but the six deeper than 0.1 eV were 0.4 off and the worst 1.7."}, "notes": ["Charges from +1 to −1 were calculated, in a supercell of 48 atoms whose images lie 10.7 Å apart. There, at one mean-value k-point, away from Γ, VASP relaxed twelve defect structures with PBEsol, and then, with r²SCAN, the best at each charge that the defect held. A relaxation stops, often at its first step in the second functional, once it is predicted to gain under 4 meV more in the first or 8 meV in the second, and that gain is counted. One that runs out of steps may have up to 50 meV left. The size correction (after Kumagai and Oba) uses a static permittivity of 7.8 to 8.3 by axis.", "VASP then ran DD-RSH-CAM on four of the defect's structures and on the perfect cell, with the atoms held. Those are the states that were stable in r²SCAN or might become so, and the hybrid hasn't tested any other charge. The valence-band top is the perfect cell's highest level, moved by r²SCAN's step from its k-point to the true top, and the gap of 3.3 eV is DD-RSH-CAM's by our DFT code. DD-RSH-CAM's share of exact exchange falls from 100% at short range to 18% at long range, which is the inverse of the crystal's electronic permittivity, and is half way between at 0.4 Å.", "Only the nearest neighbours are listed, so longer bonds may be left out.", "The remaining notes are on the crystal's structure and ground state.", "r²SCAN puts Cu's and Ag's filled d levels too high, so such a compound's gap is typically 0.6 to 1.1 eV too narrow, and can close."], "caution": "Some of these results are doubtful; see the notes after them.", "structure": {"cell": {"a": 8.291, "b": 8.303, "c": 6.677, "beta": 127.36}, "sites": [["Ag", "4a", 0, 0.1414, 0], ["Al", "4a", 0.016, 0.3799, 0.5011], ["Se", "4a", 0.1545, 0.1399, 0.747], ["S", "4a", 0.1173, 0.4013, 0.2543]], "relaxed_in": "r²SCAN", "starting_structure": "a calculated one, made by putting other elements into a structure from the Materials Project or the Crystallography Open Database and relaxing it with the learned potential PET-OMat"}, "values": {"host_band_gap_eV": 3.32, "stable_charges": null, "transition_levels": [{"charges": "+1/-1", "above_valence_band_eV": null, "below_conduction_band_eV": null}]}, "ground_state": {"method": "r²SCAN", "program": "our DFT code", "energy_above_hull_meV_per_atom": 4, "magnetic_order": "none"}, "notes_on_the_results": {"notes": ["As the Fermi level rises through the gap, the defect's charge seems to go from +1 to −1. (+1/−1) isn't settled: at a charge of 0, the study in r²SCAN, with self-interaction taken out, traps its electron, and the hybrid binds it less than that study does, and by under 0.6 eV if at all, on a structure from that study. Whatever that state's energy, the charges +1 and −1 cross 2.98 eV above the valence-band top and 0.35 eV below the conduction-band bottom, so the donor level is at least that deep. The charge of −1 may not be stable at all, since the state at a charge of 0 may lie lower.", "Counting from the valence-band top, the study from r²SCAN's energies, in HSE06's gap of 2.7 eV, has (+1/0) at 2.33 eV; (0/−1) unsettled at 2.53 eV. That puts (+1/0) 0.35 eV below HSE06's conduction-band bottom. That study's energy at a charge of 0 isn't plain r²SCAN's, whose self-interaction tends to spread a carrier. The trapped electron's energy is taken from its orbital, as calculated in the same structure without that carrier. Not all of that study's levels are settled.", "At a charge of +1, it has 2 S at 2.16 Å and 2 Se at 2.30 Å, where Al had 2 S at 2.27 Å and 2 Se at 2.39 Å. At a charge of −1, it has 1 S at 2.29 Å, 2 Se at 2.43 Å and 1 Ag at 2.62 Å, where Al had 2 S at 2.27 Å and 2 Se at 2.39 Å (of which 1 S is now 3.71 Å away), and lies 1.6 Å off the site.", "With self-interaction taken out, the study in r²SCAN traps an electron 0.35 eV from the conduction-band bottom, at a charge of 0. Methods can differ by half an eV or more on such a carrier, even on one structure.", "These further numbers aren't settled. A state at a charge of 0 isn't counted, since a carrier is bound less than in r²SCAN with its self-interaction taken out. If it is counted, then by DD-RSH-CAM's own states, at +1, 0 and −1, the metastable (+1/0) lies 0.17 eV below the conduction-band bottom."]}, "run_times": {"this_property": ["Our DFT code, r²SCAN DFPT permittivity and Born charges with their ground state (8 atoms, 80 k-points, further k-points of its own for the field's response): 33 s on 16 vCPUs (AMD EPYC).", "Our DFT code, RPA@r²SCAN dielectric matrix at one q-point with its ground state (8 atoms, 4 k-points, 762 empty bands, 150 eV screening cutoff): 25 s on 16 vCPUs (AMD EPYC).", "Our DFT code, DD-RSH-CAM single point (8 atoms, 60 k-points): 80 s on 16 vCPUs (AMD EPYC).", "Our DFT code, DD-RSH-CAM's screened stand-in single point with band energies (8 atoms, 60 k-points, bands at 3 k-points): 55 s on 16 vCPUs (AMD EPYC).", "Our DFT code, r²SCAN single point (8 atoms, 60 k-points): 10 s on 4 vCPUs (AMD EPYC).", "Our DFT code, HSE06 single point with band energies (8 atoms, 60 k-points, bands at 3 k-points): 54 s on 16 vCPUs (AMD EPYC).", "Our DFT code, r²SCAN single point with band energies (8 atoms, 5×5×5 k-mesh, bands at 4 k-points): 14 s on 4 vCPUs (AMD EPYC).", "Our DFT code, r²SCAN DFPT Γ-point phonons, permittivity and Born charges with their ground state (8 atoms, 80 k-points, further k-points of its own for the field's response): 42 s on 16 vCPUs (AMD EPYC).", "pydefect, finite-size charge corrections, 19 runs: 2 to 4 s each on 4 vCPUs (AMD EPYC), summing to 54 s.", "Its runs, timed or not, include those on the perfect crystal, and the semilocal search for the defect's structures."]}}